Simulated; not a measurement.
{"material": "WB on Si(111)", "family": "metallic compounds on silicon and germanium", "design": {"semiconductor": "Si", "face": "(111)", "contact": "WB"}, "name": "WB on Si(111)", "semiconductor": "Si", "semiconductor_face": "(111)", "contact": "WB", "contact_structure": "relaxed from COD 9008954", "contact_space_group": "I4_1/amd", "spin": "none, so any magnetic order is left out", "terminating_element": null, "segregated_element": null, "method": "Periodic cells of alternating semiconductor and contact, each with two interfaces and its own orientation of the contact, which takes the strain. The learned potential PET-MAD chose each cell's endings and arrangement. Our DFT code then relaxed all but the semiconductor's middle in r²SCAN (PAW, 480 eV). A barrier joins r²SCAN's Fermi level to the bulk's HSE06 band edges through the electrostatic potential in that middle, with spin–orbit coupling in the valence edge. It and the interface energy are means of the cell's two interfaces. The interface energy is against the bulk semiconductor and the strained contact, whose strain energy is the learned potential's, at the chemical potentials given, and against the pure element for any added atoms. A relaxation has settled once its forces are under 0.12 eV/Å and the next step promises under 0.03 eV, or once they are under 0.35 eV/Å and two steps have gained under 0.03 eV.", "check_against_measurements": {"summary": "This method failed its comparison with measurements on such contacts. Against published barriers of 12 compound contacts on Si and Ge, half of them sputtered nitrides and most with one reading, it was 0.30 eV off (root mean square). The difference between two contacts was 0.36 eV off, which is worse than the 0.26 eV of predicting none, and had the right sign in only 7 of 18 pairs that differ by 0.2 eV or more. Three of the nitrides, including the worst miss, had an amorphous layer at the interface, which the calculation lacks, but it fails without them too. SiGe and interface energies are unchecked. So these values are this method's, and aren't known to be a real contact's.", "properties": {}}, "notes": ["with one cell, the barrier is that of the arrangement found, and another search could give a different one", "every interface is clean and at 0 K; the search lets the outer 3 to 4 Å of each crystal mix, which for a reactive metal can take up most or all of the contact, as that may be only 11 Å thick", "the search is short and can miss the lowest arrangement, and the barriers have no image lowering or band bending", "the k-mesh is shifted to leave out the zone's centre, so states at a band's very edge aren't sampled; a negative barrier means that the Fermi level lies in the band, and its size is rough", "VASP supplied the band edges' small steps from the k-mesh to the true extrema, and the spin–orbit shift"], "caution": "Some of these results are doubtful; see the notes after them.", "electron_barrier_eV": 0.7, "hole_barrier_eV": 0.42, "hse06_band_gap_eV": 1.12, "interface_energy_J_per_m2": 1.75, "values_are": "means over the cells", "cells_without_a_result": 0, "barrier_standard_error_eV": 0.14, "barrier_standard_error_is": "from the 0.14 eV by which such a contact's cells usually scatter", "chemical_potentials_against_the_elements_eV": {"Si": 0.0, "W": -0.38, "B": -0.38}, "cells": [{"contact_face": "(001)", "contact_strains_percent": [6.5, -1.7], "area_angstrom2": 102.5, "formula": "B100Si132W100", "electron_barrier_eV": 0.7, "hole_barrier_eV": 0.42, "interface_energy_J_per_m2": 1.75, "k_mesh": [4, 2, 1], "largest_force_eV_per_angstrom": 0.218, "relaxation_settled": false, "thickest_mixed_layer_angstrom": 0.0, "contact_atoms": 200, "contact_atoms_over_3.6_angstrom_from_the_semiconductors": 146, "structure_from_the_learned_potential": {"lattice_angstrom": [[0.0, 6.662, 0.0], [-15.386, 0.0, 0.0], [1.478, -2.115, 46.36]], "species": ["W", "W", "W", "W", "W", "W", "W", "W", "W", "W", "B", "B", "B", "B", "B", "B", "B", "B", "B", "B", "B", "B", "B", "B", "B", "B", "B", "B", "B", "B", "W", "W", "W", "W", "W", "W", "W", "W", "W", "W", "Si", "Si", "Si", "Si", "Si", "Si", "Si", "Si", "Si", "Si", "Si", "Si", "Si", "Si", "Si", "Si", "Si", "Si", "Si", "Si", "Si", "Si", "Si", "Si", "Si", "Si", "Si", "Si", "Si", "Si", "Si", "Si", "Si", "Si", "Si", "Si", "Si", "Si", "Si", "Si", "Si", "Si", "Si", "Si", "Si", "Si", "Si", "Si", "Si", "Si", "Si", "Si", "Si", "Si", "Si", "Si", "Si", "Si", "Si", "Si", "Si", "Si", "Si", "Si", "Si", "Si", "Si", "Si", "Si", "Si", "Si", "Si", "Si", "Si", "Si", "Si", "Si", "Si", "Si", "Si", "Si", "Si", "Si", "Si", "Si", "Si", "Si", "Si", "Si", "Si", "Si", "Si", "Si", "Si", "Si", "Si", "Si", "Si", "Si", "Si", "Si", "Si", "Si", "Si", "Si", "Si", "Si", "Si", "Si", "Si", "Si", "Si", "Si", "Si", "Si", "Si", "Si", "Si", "Si", "Si", "Si", "Si", "Si", "Si", "Si", "Si", "Si", "Si", "Si", "Si", "Si", "Si", "W", "W", "W", "W", "W", "W", "W", "W", "W", "W", "B", "B", "B", "B", "B", "B", "B", "B", "B", "B", "B", "B", "B", "B", "B", "B", "B", "B", "B", "B", "W", "W", "W", "W", "W", "W", "W", "W", "W", "W", "W", "W", "W", "W", "W", "W", "W", "W", "W", "W", "B", "B", "B", "B", "B", "B", "B", "B", "B", "B", "B", "B", "B", "B", "B", "B", "B", "B", "B", "B", "W", "W", "W", "W", "W", "W", "W", "W", "W", "W", "W", "W", "W", "W", "W", "W", "W", "W", "W", "W", "B", "B", "B", "B", "B", "B", "B", "B", "B", "B", "B", "B", "B", "B", "B", "B", "B", "B", "B", "B", "W", "W", "W", "W", "W", "W", "W", "W", "W", "W", "W", "W", "W", "W", "W", "W", "W", "W", "W", "W", "B", "B", "B", "B", "B", "B", "B", "B", "B", "B", "B", "B", "B", "B", "B", "B", "B", "B", "B", "B", "W", "W", "W", "W", "W", "W", "W", "W", "W", "W"], "cartesian_positions_angstrom": [[-2.053, 4.972, -14.493], [-14.364, 1.61, -14.493], [-11.287, 1.639, -14.491], [-14.36, 4.945, -14.493], [-2.054, 1.583, -14.488], [-8.204, 1.63, -14.484], [-5.136, 4.955, -14.484], [-5.133, 1.6, -14.481], [-11.286, 4.915, -14.486], [-8.207, 4.925, -14.48], [-9.746, -0.056, -13.865], [-3.596, 3.276, -13.862], [-0.513, 3.276, -13.857], [-12.829, -0.055, -13.845], [-6.664, -0.054, -13.802], [-6.676, 3.278, -13.79], [-12.822, 3.277, -13.791], [-0.515, -0.054, -13.791], [-3.595, -0.054, -13.776], [-9.745, 3.277, -13.773], [-2.05, 3.278, -12.887], [-11.294, -0.054, -12.882], [-8.194, -0.053, -12.857], [-5.148, 3.279, -12.847], [-14.34, 3.278, -12.84], [-14.385, -0.053, -12.83], [-5.115, -0.053, -12.797], [-8.223, 3.278, -12.79], [-11.281, 3.275, -12.788], [-2.053, -0.055, -12.79], [-9.751, 1.512, -12.075], [-3.595, 4.85, -12.074], [-0.507, 4.862, -12.076], [-12.839, 1.546, -12.071], [-0.509, 1.698, -12.064], [-3.595, 1.712, -12.059], [-9.751, 5.044, -12.057], [-12.837, 5.017, -12.06], [-6.67, 1.602, -12.044], [-6.672, 4.961, -12.043], [-2.065, -0.062, -10.653], [-11.19, 3.269, -10.64], [-11.329, -0.041, -10.612], [-2.026, 3.291, -10.613], [-8.11, -0.044, -10.596], [-14.151, 3.279, -10.603], [-14.603, 6.604, -10.6], [-8.477, 3.264, -10.587], [-5.249, 3.282, -10.595], [-4.818, 6.603, -10.579], [-9.537, 3.292, -8.311], [-3.937, 6.629, -8.278], [-15.305, 6.63, -8.267], [-13.527, 3.3, -8.259], [-11.502, 6.64, -8.245], [-5.7, 3.302, -8.243], [-1.936, 3.31, -8.242], [-7.752, 6.634, -8.238], [-1.929, 1.065, -7.528], [-11.521, 4.398, -7.519], [-7.654, 4.418, -7.463], [-5.812, 1.093, -7.451], [-13.432, 1.094, -7.45], [-0.014, 4.427, -7.447], [-9.618, 1.108, -7.442], [-3.835, 4.434, -7.442], [-5.77, 1.11, -5.104], [-7.693, 4.442, -5.104], [-1.923, 1.11, -5.104], [-3.846, 4.442, -5.104], [-13.462, 1.11, -5.104], [0.0, 4.442, -5.104], [-9.616, 1.11, -5.104], [-11.539, 4.442, -5.104], [-3.846, 2.221, -4.318], [-5.77, 5.552, -4.318], [0.0, 2.221, -4.318], [-1.923, 5.552, -4.318], [-11.539, 2.221, -4.318], [-13.462, 5.552, -4.318], [-7.693, 2.221, -4.318], [-9.616, 5.552, -4.318], [-3.846, 2.221, -1.963], [-5.77, 5.552, -1.963], [0.0, 2.221, -1.963], [-1.923, 5.552, -1.963], [-11.539, 2.221, -1.963], [-13.462, 5.552, -1.963], [-7.693, 2.221, -1.963], [-9.616, 5.552, -1.963], [-1.923, 3.331, -1.178], [-3.846, 0.0, -1.178], [-13.462, 3.331, -1.178], [0.0, 6.662, -1.178], [-9.616, 3.331, -1.178], [-11.539, 6.662, -1.178], [-5.77, 3.331, -1.178], [-7.693, 6.662, -1.178], [-1.923, 3.331, 1.178], [-3.846, 6.662, 1.178], [-13.462, 3.331, 1.178], [0.0, 6.662, 1.178], [-9.616, 3.331, 1.178], [-11.539, 6.662, 1.178], [-5.77, 3.331, 1.178], [-7.693, 6.662, 1.178], [0.0, 4.442, 1.963], [-1.923, 1.11, 1.963], [-11.539, 4.442, 1.963], [-13.462, 1.11, 1.963], [-7.693, 4.442, 1.963], [-9.616, 1.11, 1.963], [-3.846, 4.442, 1.963], [-5.77, 1.11, 1.963], [0.0, 4.442, 4.318], [-1.923, 1.11, 4.318], [-11.539, 4.442, 4.318], [-13.462, 1.11, 4.318], [-7.693, 4.442, 4.318], [-9.616, 1.11, 4.318], [-3.846, 4.442, 4.318], [-5.77, 1.11, 4.318], [-13.462, 5.552, 5.104], [0.0, 2.221, 5.104], [-9.616, 5.552, 5.104], [-11.539, 2.221, 5.104], [-5.77, 5.552, 5.104], [-7.693, 2.221, 5.104], [-1.923, 5.552, 5.104], [-3.846, 2.221, 5.104], [-7.705, 2.21, 7.448], [-5.768, 5.54, 7.448], [-1.925, 5.536, 7.454], [-11.547, 2.204, 7.454], [-13.455, 5.556, 7.474], [-0.017, 2.225, 7.474], [-9.626, 5.555, 7.475], [-3.844, 2.224, 7.474], [-3.844, 6.65, 8.222], [-9.63, 3.319, 8.222], [-0.012, 6.655, 8.234], [-13.459, 3.324, 8.234], [-5.791, 3.321, 8.232], [-7.681, 6.654, 8.234], [-11.54, 0.008, 8.315], [-1.931, 3.34, 8.316], [-9.633, 3.332, 10.567], [-3.849, 0.002, 10.567], [-0.031, 0.011, 10.583], [-13.449, 3.342, 10.583], [-5.833, 3.342, 10.583], [-7.65, 0.012, 10.586], [-11.531, 0.044, 10.719], [-1.95, 3.376, 10.722], [-7.772, 4.465, 11.372], [-5.71, 1.133, 11.372], [-11.523, 4.449, 11.392], [-1.957, 1.117, 11.392], [-13.551, 1.14, 11.409], [-15.316, 4.471, 11.409], [-3.969, 4.477, 11.426], [-9.518, 1.146, 11.432], [-8.58, 1.168, 13.72], [-4.874, 4.494, 13.721], [-5.303, 1.153, 13.734], [-8.167, 4.482, 13.736], [-14.66, 4.493, 13.748], [-14.196, 1.159, 13.75], [-11.385, 4.475, 13.76], [-2.083, 1.143, 13.761], [-11.305, 1.167, 13.799], [-2.137, 4.497, 13.802], [-6.732, 2.828, 15.183], [-6.734, 6.154, 15.184], [-9.812, 6.059, 15.202], [-3.654, 2.726, 15.204], [-12.899, 6.076, 15.211], [-0.567, 2.744, 15.212], [-9.811, 2.923, 15.218], [-12.9, 2.9, 15.222], [-3.656, 6.251, 15.219], [-0.567, 6.235, 15.223], [-8.285, 1.16, 15.933], [-11.348, 1.16, 15.936], [-2.116, 4.49, 15.937], [-5.181, 4.49, 15.937], [-14.448, 4.49, 15.983], [-14.403, 1.158, 15.985], [-5.209, 1.16, 15.993], [-8.257, 4.491, 15.998], [-11.355, 4.491, 16.034], [-2.111, 1.159, 16.035], [-9.806, 1.16, 16.917], [-3.659, 4.491, 16.918], [-6.738, 1.161, 16.935], [-12.886, 1.16, 16.94], [-0.578, 4.491, 16.94], [-6.728, 4.492, 16.94], [-12.89, 4.493, 17.001], [-0.575, 1.162, 17.003], [-3.657, 1.162, 17.011], [-9.807, 4.494, 17.012], [-8.268, 6.177, 17.627], [-5.197, 2.842, 17.627], [-5.199, 6.145, 17.63], [-8.266, 2.81, 17.63], [-11.348, 6.188, 17.636], [-2.117, 2.857, 17.637], [-11.349, 2.798, 17.64], [-2.116, 6.128, 17.641], [-14.426, 2.827, 17.643], [-14.424, 6.159, 17.644], [-3.656, 1.161, 19.41], [-0.577, 1.161, 19.414], [-12.885, 1.162, 19.406], [-9.805, 1.161, 19.397], [-6.73, 1.16, 19.4], [-3.657, 4.492, 19.397], [-0.575, 4.492, 19.405], [-12.884, 4.492, 19.414], [-9.805, 4.492, 19.41], [-6.731, 4.493, 19.4], [-2.117, 6.156, 20.068], [-14.424, 6.157, 20.071], [-11.345, 6.158, 20.067], [-8.268, 6.158, 20.062], [-5.194, 6.157, 20.063], [-2.117, 2.827, 20.067], [-14.424, 2.826, 20.071], [-11.345, 2.826, 20.068], [-8.268, 2.826, 20.063], [-5.194, 2.827, 20.062], [-2.116, 1.161, 21.135], [-14.424, 1.161, 21.135], [-11.344, 1.161, 21.128], [-8.266, 1.161, 21.126], [-5.191, 1.161, 21.13], [-2.116, 4.492, 21.128], [-14.421, 4.492, 21.134], [-11.343, 4.492, 21.134], [-8.268, 4.492, 21.129], [-5.194, 4.492, 21.126], [-3.654, 6.149, 21.796], [-0.576, 6.151, 21.8], [-12.882, 6.16, 21.799], [-9.804, 6.162, 21.796], [-6.729, 6.156, 21.795], [-3.654, 2.831, 21.796], [-0.576, 2.83, 21.8], [-12.882, 2.821, 21.8], [-9.804, 2.818, 21.796], [-6.729, 2.824, 21.794], [-2.117, 1.161, 23.561], [-14.425, 1.161, 23.562], [-11.346, 1.161, 23.561], [-8.268, 1.161, 23.56], [-5.193, 1.161, 23.56], [-2.117, 4.492, 23.562], [-14.424, 4.492, 23.562], [-11.346, 4.492, 23.561], [-8.27, 4.492, 23.56], [-5.194, 4.492, 23.561], [-3.655, 6.157, 24.234], [-0.578, 6.158, 24.234], [-12.885, 6.157, 24.234], [-9.807, 6.157, 24.233], [-6.731, 6.157, 24.233], [-3.655, 2.826, 24.234], [-0.578, 2.826, 24.234], [-12.885, 2.826, 24.234], [-9.807, 2.826, 24.233], [-6.731, 2.826, 24.233], [-2.116, 6.158, 25.273], [-14.424, 6.158, 25.273], [-11.345, 6.158, 25.273], [-8.268, 6.158, 25.273], [-5.192, 6.158, 25.273], [-2.116, 2.827, 25.273], [-14.424, 2.827, 25.273], [-11.345, 2.827, 25.273], [-8.268, 2.827, 25.273], [-5.192, 2.827, 25.273], [-3.654, 1.162, 25.947], [-0.578, 1.162, 25.947], [-12.886, 1.162, 25.946], [-9.807, 1.162, 25.946], [-6.73, 1.162, 25.947], [-3.656, 4.493, 25.947], [-0.578, 4.493, 25.947], [-12.884, 4.493, 25.946], [-9.806, 4.493, 25.947], [-6.731, 4.493, 25.947], [-5.191, 6.159, 27.714], [-2.115, 6.153, 27.712], [-14.423, 6.154, 27.71], [-11.344, 6.161, 27.71], [-8.266, 6.164, 27.713], [-5.191, 2.826, 27.714], [-2.115, 2.833, 27.712], [-14.422, 2.832, 27.71], [-11.344, 2.824, 27.71], [-8.266, 2.821, 27.713], [-3.655, 4.493, 28.378], [-0.577, 4.493, 28.377], [-12.882, 4.492, 28.373], [-9.805, 4.492, 28.373], [-6.73, 4.492, 28.376], [-3.653, 1.162, 28.376], [-0.577, 1.161, 28.372], [-12.885, 1.161, 28.372], [-9.806, 1.161, 28.377], [-6.728, 1.162, 28.379], [-3.652, 6.159, 29.442], [-0.575, 6.158, 29.439], [-12.883, 6.159, 29.436], [-9.804, 6.159, 29.438], [-6.727, 6.159, 29.442], [-3.653, 2.828, 29.441], [-0.575, 2.828, 29.437], [-12.882, 2.828, 29.436], [-9.804, 2.827, 29.44], [-6.728, 2.828, 29.443], [-5.19, 4.492, 30.106], [-2.115, 4.492, 30.11], [-14.42, 4.492, 30.105], [-11.343, 4.492, 30.097], [-8.265, 4.492, 30.099], [-5.189, 1.161, 30.108], [-2.114, 1.161, 30.098], [-14.421, 1.161, 30.095], [-11.344, 1.161, 30.104], [-8.265, 1.16, 30.112]]}, "structure_relaxed_in_r2scan": {"lattice_angstrom": [[0.0, 6.662, 0.0], [-15.386, 0.0, 0.0], [1.441, -2.037, 46.542]], "species": ["W", "W", "W", "W", "W", "W", "W", "W", "W", "W", "B", "B", "B", "B", "B", "B", "B", "B", "B", "B", "B", "B", "B", "B", "B", "B", "B", "B", "B", "B", "W", "W", "W", "W", "W", "W", "W", "W", "W", "W", "Si", "Si", "Si", "Si", "Si", "Si", "Si", "Si", "Si", "Si", "Si", "Si", "Si", "Si", "Si", "Si", "Si", "Si", "Si", "Si", "Si", "Si", "Si", "Si", "Si", "Si", "Si", "Si", "Si", "Si", "Si", "Si", "Si", "Si", "Si", "Si", "Si", "Si", "Si", "Si", "Si", "Si", "Si", "Si", "Si", "Si", "Si", "Si", "Si", "Si", "Si", "Si", "Si", "Si", "Si", "Si", "Si", "Si", "Si", "Si", "Si", "Si", "Si", "Si", "Si", "Si", "Si", "Si", "Si", "Si", "Si", "Si", "Si", "Si", "Si", "Si", "Si", "Si", "Si", "Si", "Si", "Si", "Si", "Si", "Si", "Si", "Si", "Si", "Si", "Si", "Si", "Si", "Si", "Si", "Si", "Si", "Si", "Si", "Si", "Si", "Si", "Si", "Si", "Si", "Si", "Si", "Si", "Si", "Si", "Si", "Si", "Si", "Si", "Si", "Si", "Si", "Si", "Si", "Si", "Si", "Si", "Si", "Si", "Si", "Si", "Si", "Si", "Si", "Si", "Si", "Si", "Si", "W", "W", "W", "W", "W", "W", "W", "W", "W", "W", "B", "B", "B", "B", "B", "B", "B", "B", "B", "B", "B", "B", "B", "B", "B", "B", "B", "B", "B", "B", "W", "W", "W", "W", "W", "W", "W", "W", "W", "W", "W", "W", "W", "W", "W", "W", "W", "W", "W", "W", "B", "B", "B", "B", "B", "B", "B", "B", "B", "B", "B", "B", "B", "B", "B", "B", "B", "B", "B", "B", "W", "W", "W", "W", "W", "W", "W", "W", "W", "W", "W", "W", "W", "W", "W", "W", "W", "W", "W", "W", "B", "B", "B", "B", "B", "B", "B", "B", "B", "B", "B", "B", "B", "B", "B", "B", "B", "B", "B", "B", "W", "W", "W", "W", "W", "W", "W", "W", "W", "W", "W", "W", "W", "W", "W", "W", "W", "W", "W", "W", "B", "B", "B", "B", "B", "B", "B", "B", "B", "B", "B", "B", "B", "B", "B", "B", "B", "B", "B", "B", "W", "W", "W", "W", "W", "W", "W", "W", "W", "W"], "cartesian_positions_angstrom": [[-1.918, 4.922, -14.566], [-14.221, 1.569, -14.585], [-11.136, 1.594, -14.596], [-14.224, 4.889, -14.582], [-1.921, 1.539, -14.572], [-8.075, 1.577, -14.608], [-4.992, 4.936, -14.581], [-4.991, 1.525, -14.583], [-11.134, 4.861, -14.601], [-8.064, 4.881, -14.608], [-9.618, -0.103, -13.977], [-3.463, 3.232, -13.967], [-0.389, 3.228, -13.952], [-12.672, -0.1, -13.939], [-6.541, -0.1, -13.896], [-6.524, 3.229, -13.934], [-12.676, 3.229, -13.915], [-0.367, -0.101, -13.844], [-3.463, -0.101, -13.813], [-9.597, 3.229, -13.9], [-1.934, 3.23, -12.938], [-11.152, -0.104, -12.989], [-8.091, -0.101, -12.955], [-5.008, 3.231, -12.96], [-14.233, 3.227, -12.932], [-14.19, -0.103, -12.901], [-5.033, -0.1, -12.818], [-8.074, 3.229, -12.931], [-11.126, 3.228, -12.907], [-1.916, -0.1, -12.823], [-9.631, 1.481, -12.181], [-3.495, 4.809, -12.155], [-0.359, 4.833, -12.139], [-12.703, 1.61, -12.179], [-0.376, 1.616, -12.145], [-3.49, 1.65, -12.156], [-9.628, 4.974, -12.187], [-12.672, 4.846, -12.186], [-6.601, 1.577, -12.202], [-6.615, 4.885, -12.195], [-0.996, -0.108, -10.325], [-10.884, 3.218, -10.643], [-11.186, -0.087, -10.691], [-1.83, 3.239, -10.66], [-7.894, -0.086, -10.669], [-14.086, 3.247, -10.661], [-13.917, 6.554, -10.648], [-8.291, 3.225, -10.666], [-5.23, 3.245, -10.66], [-3.375, 6.561, -10.328], [-9.628, 3.282, -8.404], [-3.882, 6.624, -8.115], [-15.403, 6.625, -8.189], [-13.541, 3.302, -8.31], [-11.524, 6.619, -8.316], [-5.724, 3.303, -8.312], [-1.93, 3.298, -8.276], [-7.768, 6.621, -8.29], [-1.944, 1.1, -7.411], [-11.544, 4.392, -7.509], [-7.714, 4.391, -7.503], [-5.831, 1.092, -7.484], [-13.456, 1.083, -7.499], [-0.028, 4.403, -7.438], [-9.644, 1.103, -7.476], [-3.842, 4.39, -7.433], [-5.77, 1.11, -5.104], [-7.693, 4.442, -5.104], [-1.923, 1.11, -5.104], [-3.846, 4.442, -5.104], [-13.462, 1.11, -5.104], [0.0, 4.442, -5.104], [-9.616, 1.11, -5.104], [-11.539, 4.442, -5.104], [-3.846, 2.221, -4.318], [-5.77, 5.552, -4.318], [0.0, 2.221, -4.318], [-1.923, 5.552, -4.318], [-11.539, 2.221, -4.318], [-13.462, 5.552, -4.318], [-7.693, 2.221, -4.318], [-9.616, 5.552, -4.318], [-3.846, 2.221, -1.963], [-5.77, 5.552, -1.963], [0.0, 2.221, -1.963], [-1.923, 5.552, -1.963], [-11.539, 2.221, -1.963], [-13.462, 5.552, -1.963], [-7.693, 2.221, -1.963], [-9.616, 5.552, -1.963], [-1.923, 3.331, -1.178], [-3.846, 0.0, -1.178], [-13.462, 3.331, -1.178], [0.0, 6.662, -1.178], [-9.616, 3.331, -1.178], [-11.539, 6.662, -1.178], [-5.77, 3.331, -1.178], [-7.693, 6.662, -1.178], [-1.923, 3.331, 1.178], [-3.846, 6.662, 1.178], [-13.462, 3.331, 1.178], [0.0, 6.662, 1.178], [-9.616, 3.331, 1.178], [-11.539, 6.662, 1.178], [-5.77, 3.331, 1.178], [-7.693, 6.662, 1.178], [0.0, 4.442, 1.963], [-1.923, 1.11, 1.963], [-11.539, 4.442, 1.963], [-13.462, 1.11, 1.963], [-7.693, 4.442, 1.963], [-9.616, 1.11, 1.963], [-3.846, 4.442, 1.963], [-5.77, 1.11, 1.963], [0.0, 4.442, 4.318], [-1.923, 1.11, 4.318], [-11.539, 4.442, 4.318], [-13.462, 1.11, 4.318], [-7.693, 4.442, 4.318], [-9.616, 1.11, 4.318], [-3.846, 4.442, 4.318], [-5.77, 1.11, 4.318], [-13.462, 5.552, 5.104], [0.0, 2.221, 5.104], [-9.616, 5.552, 5.104], [-11.539, 2.221, 5.104], [-5.77, 5.552, 5.104], [-7.693, 2.221, 5.104], [-1.923, 5.552, 5.104], [-3.846, 2.221, 5.104], [-7.716, 2.208, 7.468], [-5.783, 5.547, 7.466], [-1.934, 5.55, 7.444], [-11.55, 2.203, 7.475], [-13.461, 5.542, 7.472], [0.01, 2.218, 7.443], [-9.625, 5.548, 7.491], [-3.892, 2.23, 7.442], [-3.853, 6.675, 8.204], [-9.636, 3.315, 8.267], [-0.011, 6.659, 8.21], [-13.462, 3.32, 8.276], [-5.816, 3.328, 8.277], [-7.691, 6.653, 8.286], [-11.555, -0.012, 8.307], [-1.939, 3.303, 8.158], [-9.666, 3.332, 10.634], [-3.849, 0.042, 10.543], [-0.044, 0.035, 10.554], [-13.483, 3.34, 10.662], [-5.849, 3.342, 10.654], [-7.706, 0.039, 10.664], [-11.554, 0.042, 10.708], [-1.97, 3.322, 10.479], [-7.792, 4.474, 11.449], [-5.717, 1.122, 11.454], [-11.558, 4.465, 11.478], [-1.95, 1.14, 11.397], [-13.569, 1.123, 11.48], [-15.45, 4.468, 11.284], [-3.884, 4.47, 11.234], [-9.612, 1.151, 11.548], [-8.502, 1.204, 13.804], [-3.408, 4.524, 13.455], [-5.274, 1.17, 13.807], [-7.972, 4.516, 13.822], [-13.963, 4.538, 13.784], [-14.186, 1.184, 13.814], [-11.286, 4.509, 13.848], [-1.909, 1.187, 13.794], [-11.078, 1.213, 13.814], [-1.028, 4.528, 13.434], [-6.688, 2.832, 15.345], [-6.694, 6.21, 15.348], [-9.706, 6.102, 15.339], [-3.568, 2.776, 15.292], [-12.746, 6.218, 15.342], [-0.456, 2.814, 15.291], [-9.711, 2.954, 15.338], [-12.777, 2.84, 15.338], [-3.572, 6.268, 15.294], [-0.44, 6.242, 15.285], [-8.162, 1.193, 16.084], [-11.215, 1.197, 16.058], [-2.005, 4.522, 15.961], [-5.123, 4.522, 15.964], [-14.278, 4.527, 16.054], [-14.318, 1.196, 16.08], [-5.091, 1.19, 16.102], [-8.173, 4.525, 16.108], [-11.236, 4.528, 16.159], [-2.017, 1.192, 16.084], [-9.683, 1.194, 17.049], [-3.552, 4.522, 16.955], [-6.611, 1.192, 17.082], [-12.77, 1.194, 17.061], [-0.459, 4.524, 16.99], [-6.629, 4.522, 17.042], [-12.761, 4.525, 17.105], [-0.48, 1.194, 17.101], [-3.549, 1.19, 17.111], [-9.707, 4.527, 17.139], [-8.156, 6.203, 17.763], [-5.081, 2.899, 17.724], [-5.078, 6.146, 17.726], [-8.163, 2.848, 17.761], [-11.22, 6.237, 17.757], [-2.013, 2.885, 17.72], [-11.225, 2.816, 17.753], [-2.007, 6.159, 17.717], [-14.316, 2.854, 17.737], [-14.316, 6.195, 17.735], [-3.542, 1.197, 19.49], [-0.476, 1.196, 19.487], [-12.785, 1.187, 19.506], [-9.693, 1.186, 19.503], [-6.611, 1.197, 19.496], [-3.538, 4.517, 19.465], [-0.462, 4.518, 19.478], [-12.769, 4.534, 19.505], [-9.69, 4.534, 19.515], [-6.62, 4.521, 19.494], [-2.007, 6.192, 20.152], [-14.318, 6.19, 20.167], [-11.238, 6.184, 20.183], [-8.152, 6.189, 20.184], [-5.08, 6.197, 20.161], [-2.006, 2.854, 20.158], [-14.311, 2.858, 20.166], [-11.238, 2.868, 20.174], [-8.159, 2.861, 20.18], [-5.081, 2.85, 20.165], [-2.013, 1.192, 21.24], [-14.328, 1.192, 21.244], [-11.246, 1.192, 21.242], [-8.151, 1.192, 21.236], [-5.073, 1.192, 21.238], [-2.004, 4.523, 21.216], [-14.31, 4.524, 21.234], [-11.235, 4.524, 21.249], [-8.164, 4.525, 21.246], [-5.088, 4.524, 21.212], [-3.54, 6.162, 21.896], [-0.47, 6.174, 21.897], [-12.782, 6.191, 21.911], [-9.7, 6.203, 21.918], [-6.616, 6.186, 21.91], [-3.54, 2.885, 21.9], [-0.468, 2.873, 21.898], [-12.779, 2.858, 21.908], [-9.7, 2.846, 21.913], [-6.618, 2.863, 21.91], [-2.01, 1.194, 23.655], [-14.327, 1.194, 23.66], [-11.243, 1.192, 23.663], [-8.153, 1.194, 23.66], [-5.074, 1.196, 23.658], [-2.011, 4.522, 23.658], [-14.314, 4.522, 23.664], [-11.235, 4.524, 23.663], [-8.167, 4.522, 23.66], [-5.087, 4.521, 23.657], [-3.544, 6.189, 24.317], [-0.47, 6.189, 24.318], [-12.782, 6.19, 24.324], [-9.702, 6.191, 24.322], [-6.62, 6.189, 24.318], [-3.543, 2.858, 24.323], [-0.471, 2.859, 24.322], [-12.782, 2.859, 24.323], [-9.702, 2.856, 24.323], [-6.62, 2.859, 24.322], [-2.008, 6.187, 25.369], [-14.32, 6.19, 25.374], [-11.244, 6.19, 25.377], [-8.161, 6.189, 25.373], [-5.082, 6.19, 25.368], [-2.008, 2.86, 25.374], [-14.321, 2.857, 25.376], [-11.242, 2.858, 25.376], [-8.162, 2.858, 25.373], [-5.082, 2.857, 25.373], [-3.537, 1.187, 26.036], [-0.478, 1.189, 26.041], [-12.79, 1.193, 26.035], [-9.701, 1.19, 26.034], [-6.613, 1.19, 26.034], [-3.553, 4.528, 26.035], [-0.47, 4.527, 26.037], [-12.779, 4.524, 26.036], [-9.7, 4.526, 26.034], [-6.626, 4.526, 26.031], [-5.083, 6.181, 27.784], [-2.005, 6.158, 27.792], [-14.319, 6.174, 27.797], [-11.244, 6.189, 27.789], [-8.164, 6.202, 27.785], [-5.08, 2.866, 27.783], [-2.005, 2.89, 27.795], [-14.322, 2.874, 27.798], [-11.246, 2.859, 27.783], [-8.163, 2.844, 27.776], [-3.555, 4.524, 28.481], [-0.469, 4.524, 28.481], [-12.775, 4.523, 28.463], [-9.7, 4.524, 28.448], [-6.63, 4.523, 28.447], [-3.54, 1.193, 28.453], [-0.479, 1.193, 28.451], [-12.792, 1.194, 28.452], [-9.71, 1.193, 28.454], [-6.616, 1.193, 28.458], [-3.547, 6.196, 29.525], [-0.473, 6.193, 29.535], [-12.777, 6.187, 29.53], [-9.702, 6.181, 29.526], [-6.631, 6.189, 29.517], [-3.548, 2.852, 29.53], [-0.473, 2.857, 29.54], [-12.785, 2.86, 29.527], [-9.705, 2.864, 29.512], [-6.617, 2.858, 29.508], [-5.089, 4.529, 30.197], [-2.006, 4.528, 30.228], [-14.313, 4.529, 30.217], [-11.234, 4.511, 30.192], [-8.156, 4.505, 30.18], [-5.077, 1.187, 30.194], [-2.008, 1.19, 30.2], [-14.327, 1.189, 30.206], [-11.249, 1.202, 30.189], [-8.162, 1.211, 30.191]]}}], "notes_on_the_results": {"notes": ["the relaxation of cell 1 stopped before it had settled, so those values aren't a fully relaxed interface's"]}, "run_times": ["structure search with the learned potential PET-MAD, 2 runs (161 to 332 atoms): 697 to 1,698 s each on 16 vCPUs (AMD EPYC, Intel Xeon).", "r²SCAN relaxation in our DFT code (332 atoms): 1,444 s on 60 vCPUs (AMD EPYC).", "r²SCAN single point in our DFT code (332 atoms): 462 s on 60 vCPUs (AMD EPYC)."]}